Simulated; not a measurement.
{"title": "On amorphous SiO₂ with 1.4 free OH per nm², TiF₄ hands one F to one Si atom, while the rest of it bonds to an O atom", "sort": "barrier of a ligand's transfer to an oxide", "process": "A model of a step in thermal atomic layer etching. Materials and reagents are varied systematically, so this pair needn't be a known or workable etch.", "equation": "O* + TiF₄ → O–TiF₃* + F*", "notation": "A star marks what is bound to the surface. Each gas is the one written molecule, though some would condense or form dimers, as those of Al and Ga do strongly.", "surface": "amorphous SiO₂ with 1.4 free OH per nm². The reacting atom is one of the top Si atoms, chosen for its low coordination. It starts with 4 O as neighbours. Only paths that hand the ligand to that atom were searched.", "series": [{"series": "On oxides, TiF₄ hands one F to a metal atom, while the rest of it bonds to an O atom", "what_changes": "the surface", "here": "amorphous SiO₂ with 1.4 free OH per nm²"}, {"series": "On amorphous SiO₂ with 1.4 free OH per nm², a reagent hands one F to one Si atom, while the rest of it bonds to an O atom", "what_changes": "the reagent", "here": "TiF₄"}, {"series": "On amorphous SiO₂ with 1.4 free OH per nm², MF₄ hands one F to one Si atom, while the rest of it bonds to an O atom", "what_changes": "the central atom M", "here": "Ti"}], "method": {"slab": "The slab was cut from a glass that the learned potential PET-MAD-S 1.6 quenched from the melt, and that r²SCAN+rVV10 relaxed to zero stress. Its lower part is held, and the cut bonds there are capped with H or OH. That potential chose which silanols to condense, and annealed the top, and r²SCAN+rVV10 then chose among several forms. For this record DFT relaxed all but the 34 held atoms of the slab's 95 (Si₂₉H₈O₅₈), in a periodic cell of 12.05 by 12.04 Å at 91° (1.45 nm²) that is 25 Å high.", "dft": "Plane-wave PAW DFT, with a cutoff of 570 eV (around which the plane waves fade out), the Γ point alone, Gaussian smearing of 0.02 eV and a dipole correction. Each gas is one molecule in a box, at the same cutoff. Structures were converged on r²SCAN+rVV10's own forces, to 0.03 eV/Å unless a doubt says otherwise, by our optimiser, in which a learned potential only chooses the next point. Each energy is then a single point with a search for lower electronic states, magnetic ones included. The values in HSE06-D3(BJ), rev-vdW-DF2, RPBE and ωB97M-V are such single points on r²SCAN+rVV10's structures, and not those methods' own minima or saddles. RPBE has no dispersion term, so can put a state that dispersion binds, as it does a large adsorbed molecule, far too high.", "search": "Paths were searched with the potential PET-MAD (PET-MAD-S 1.6, learned from r²SCAN without spin), with D3(BJ) added. From 16 choices of reacting atoms it relaxed 224 poses with the bonds half made, tried to climb from 36 of them to saddles, and drove the bonds from 20 other starts, and found 31 paths, repeats included. The choices were of these sorts: Ti goes to a terminal O of the same Si atom; Ti goes to a bridging O of the same Si atom. 4 of the lowest paths were then tried in DFT. The record gives one that runs downhill from the gas if there is one, and otherwise the lowest, preferring those without side reactions. Each saddle has a negative curvature in DFT, and was followed down on both sides. A lower path, or another reaction altogether, may exist. Any barrier between the gas and the path's start wasn't searched for in DFT.", "zero_point_terms": "They are harmonic, from the vibrations of 12 atoms at and around the reacting bonds, with all the others held.", "warnings": "The optimiser's points go through the program's interface for dynamics, which can warn of a trajectory's energy whenever the search jumps to an unrelated structure. A real change of electronic state at a given structure shows against its single point, and is then listed as a doubt."}, "known_errors": ["This sort of step hasn't been checked against measurements on surfaces.", "A search with twice the effort and another seed led DFT to a highest saddle or a product over 0.1 eV lower in 8 of 28 repeated cases (by up to 1.19 eV), and to another sort of outcome in 3. On bare oxides alone, it found a lower one in 4 of 7. A finer k-mesh changed 14 cases' energies by 0.003 eV on average (0.4% of their mean size), and by at most 0.01.", "Molecules and crystals passed our check of the changes between like cases, against measured or tabulated enthalpies, which include the vibrations that these energies lack. r²SCAN+rVV10's mean errors, with their shares of the enthalpies' mean size, were 0.17 eV (5%) for 19 sublimations of halides, 0.10 eV (9%) for 13 gaseous dimers and adducts, 0.31 eV (33%) for 9 gas reactions that each exchange two to four F for Cl (half of it from InF₃ alone) and 0.33 eV (35%) for 4 reactions that form gaseous acetylacetonates. In the first two groups its values mostly lie above the enthalpies. On r²SCAN+rVV10's structures the four shares were 4, 8, 50 and 52% in HSE06-D3(BJ); 11, 10, 39 and 46% in rev-vdW-DF2; 43, 42, 41 and 53% in RPBE; 4, 5, 35 and 24% in ωB97M-V.", "Energies are electronic ones, extrapolated to no smearing, with no zero-point, thermal or entropy terms and no spin–orbit coupling. They hold for this slab and coverage, and the slab's size wasn't varied for this case.", "Products in which the halogen has also taken the site of one of the surface's O weren't sought, so the series leave out the few that turned up. "], "doubts": ["This is one patch of 1.5 nm² of one glass, whose sites differ from each other and from other patches'. It has strained small rings, and hollows about 5 Å deep. Its two silanols are a vicinal pair, with no hydrogen bond. One top Si is strongly flattened, and may be unusually reactive.", "The reacting Si is in a strained three-membered ring, so it's probably more reactive than most of a silica surface.", "Some of these results are doubtful; see the notes after them."], "reacting_bonds": {"site_and_mechanism": "Ti goes to a bridging O of the same Si atom", "bonds_to_form": ["F98–Si79", "Ti96–O80"], "bonds_to_break": ["Ti96–F98"], "bonds_free_to_break_or_stay": ["O80–Si79"]}, "outcome": "Two saddles were found on the path.", "values": [{"quantity": "barrier", "definition": "The energy of saddle 2 less that of the adsorbed complex. It's the path's largest rise from a minimum to a later saddle. The path itself starts 0.55 eV above the latter, and no barrier between those two was calculated.", "eV": {"r²SCAN+rVV10": 0.64, "HSE06-D3(BJ)": 0.74, "rev-vdW-DF2": 0.72, "RPBE": 0.73, "ωB97M-V": 0.69}, "agreement": "The slab's 4 methods with dispersion span 0.10 eV, or 16% of r²SCAN+rVV10's value.", "zero_point_term_to_add_eV": {"r²SCAN+rVV10": 0.01}}, {"quantity": "saddle's energy from the gas", "definition": "The energy of saddle 2 less that of the reactants apart. It's negative where the saddle lies below the gas's level.", "eV": {"r²SCAN+rVV10": -0.34, "HSE06-D3(BJ)": -0.21, "rev-vdW-DF2": -0.03, "RPBE": 0.72, "ωB97M-V": -0.25}, "agreement": "The slab's 4 methods with dispersion agree on the sign, and span 0.31 eV, or 91% of r²SCAN+rVV10's value. RPBE, without dispersion, has the opposite sign to r²SCAN+rVV10.", "zero_point_term_to_add_eV": {"r²SCAN+rVV10": 0.05}}, {"quantity": "reverse barrier", "definition": "The energy of saddle 2 less that of the path's end. It's the largest such rise on the way back from the path's end.", "eV": {"r²SCAN+rVV10": 1.72, "HSE06-D3(BJ)": 1.79, "rev-vdW-DF2": 1.58, "RPBE": 1.56, "ωB97M-V": 1.72}, "agreement": "The slab's 4 methods with dispersion span 0.21 eV, or 12% of r²SCAN+rVV10's value.", "zero_point_term_to_add_eV": {"r²SCAN+rVV10": -0.02}}, {"quantity": "adsorption energy", "definition": "The energy of the adsorbed complex less that of the reactants apart. It's negative where the gas binds. That state is a chemically bound adduct, with Ti96–O91 formed. Only places near the reacting sites were searched.", "eV": {"r²SCAN+rVV10": -0.98, "HSE06-D3(BJ)": -0.95, "rev-vdW-DF2": -0.75, "RPBE": -0.02, "ωB97M-V": -0.94}, "agreement": "The slab's 4 methods with dispersion agree on the sign, and span 0.23 eV, or 23% of r²SCAN+rVV10's value.", "zero_point_term_to_add_eV": {"r²SCAN+rVV10": 0.03}}, {"quantity": "reaction energy", "definition": "The energy of the path's end less that of the reactants apart. It's negative where the step releases energy. The product is the minimum in which this path ends, and may not be the lowest.", "eV": {"r²SCAN+rVV10": -2.06, "HSE06-D3(BJ)": -2.0, "rev-vdW-DF2": -1.61, "RPBE": -0.85, "ωB97M-V": -1.97}, "agreement": "The slab's 4 methods with dispersion agree on the sign, and span 0.45 eV, or 22% of r²SCAN+rVV10's value. RPBE, without dispersion, has the same sign as r²SCAN+rVV10.", "zero_point_term_to_add_eV": {"r²SCAN+rVV10": 0.07}}], "rate_constants": {"about": "log₁₀ of rates in s⁻¹ over one saddle at one site, by harmonic transition-state theory. Each takes its method's energies, and r²SCAN+rVV10's quantum vibrations of the atoms that the zero-point terms cover, with those under 50 cm⁻¹ raised to that. The spread is that of the methods with dispersion. It isn't the whole error, since tunnelling, other paths, anharmonic motion and the other atoms' entropy are left out. None is given where a barrier is too low for the theory, or from a molecule that the method binds by under 3kT. They haven't been checked against measurements, and aren't rates of growth or etching.", "tables": [{"of": "From the gas over saddle 2. It's for a free site and an ideal gas at 1 Torr, and holds while adsorbed molecules mostly desorb again. None is given where they would mostly fill the site.", "rates": [{"celsius": 150, "log10_per_second": {"r²SCAN+rVV10": 3.6, "HSE06-D3(BJ)": 2.0, "rev-vdW-DF2": -0.2, "RPBE": -9.0, "ωB97M-V": 2.5}, "spread_in_decades": 3.8}, {"celsius": 250, "log10_per_second": {"r²SCAN+rVV10": 3.0, "HSE06-D3(BJ)": 1.7, "rev-vdW-DF2": 0.0, "RPBE": -7.2, "ωB97M-V": 2.1}, "spread_in_decades": 3.0}, {"celsius": 350, "log10_per_second": {"r²SCAN+rVV10": 2.6, "HSE06-D3(BJ)": 1.6, "rev-vdW-DF2": 0.1, "RPBE": -5.9, "ωB97M-V": 1.9}, "spread_in_decades": 2.5}]}, {"of": "From the adsorbed complex over saddle 2. The molecule can desorb instead, so this doesn't rank gases by how readily they react.", "rates": [{"celsius": 150, "log10_per_second": {"r²SCAN+rVV10": 3.9, "HSE06-D3(BJ)": 2.8, "rev-vdW-DF2": 3.0, "RPBE": null, "ωB97M-V": 3.4}, "spread_in_decades": 1.1}, {"celsius": 250, "log10_per_second": {"r²SCAN+rVV10": 5.4, "HSE06-D3(BJ)": 4.5, "rev-vdW-DF2": 4.7, "RPBE": null, "ωB97M-V": 5.0}, "spread_in_decades": 0.9}, {"celsius": 350, "log10_per_second": {"r²SCAN+rVV10": 6.4, "HSE06-D3(BJ)": 5.7, "rev-vdW-DF2": 5.8, "RPBE": null, "ωB97M-V": 6.1}, "spread_in_decades": 0.7}]}, {"of": "Backwards from the path's end over saddle 2.", "rates": [{"celsius": 150, "log10_per_second": {"r²SCAN+rVV10": -8.1, "HSE06-D3(BJ)": -8.9, "rev-vdW-DF2": -6.4, "RPBE": -6.2, "ωB97M-V": -8.1}, "spread_in_decades": 2.5}, {"celsius": 250, "log10_per_second": {"r²SCAN+rVV10": -4.2, "HSE06-D3(BJ)": -4.9, "rev-vdW-DF2": -2.9, "RPBE": -2.7, "ωB97M-V": -4.2}, "spread_in_decades": 2.0}, {"celsius": 350, "log10_per_second": {"r²SCAN+rVV10": -1.6, "HSE06-D3(BJ)": -2.1, "rev-vdW-DF2": -0.5, "RPBE": -0.3, "ωB97M-V": -1.6}, "spread_in_decades": 1.6}]}]}, "notes": ["A separate search over sites and conformers found no product of this equation alone that lies more than 0.05 eV below this path's.", "The bond Ti96–O80 is already made at the path's start, so the reagent is chemically bound there, and any barrier to that bond's forming is unknown."], "states": {"about": "All of these are r²SCAN+rVV10's, unless a key names another method. An atom's number is its place in the cell, and a bonded neighbour is any atom within about 1.3 times the sum of the covalent radii, which at a saddle can be a mere contact. Energies count from the surface before the step, with any arriving gas far away. An imaginary wavenumber is from DFT's curvature along a direction that the optimiser's model gave, so its size is a lower limit. Stiff vibrations are the harmonic ones above 1300 cm⁻¹, of the atoms around the reacting bonds alone. A slab's gap and edges are those of the whole thin slab at its k-points, surface states and underside included, so they aren't the material's own. Where a molecule has no bound empty level, its LUMO is a state of its box. The dipole is the whole cell's, and is positive where its positive end is on top.", "in_order": [{"state": "the surface before the step", "is": "a minimum", "lengths_Å": {"O80–Si79": 1.67}, "stiff_vibrations_per_cm": [3893], "bonded_neighbours_Å": {"Si79": "O94 1.62, O70 1.62, O68 1.65, O80 1.67", "O80": "Si75 1.67, Si79 1.67"}, "bader_charges_e": {"Si79": 3.34, "O80": -1.67}, "gap_eV": {"r²SCAN+rVV10": 5.78, "HSE06-D3(BJ)": 6.88}, "band_edges_from_the_vacuum_eV": {"r²SCAN+rVV10": {"highest_filled": -7.84, "lowest_empty": -2.07}, "HSE06-D3(BJ)": {"highest_filled": -8.77, "lowest_empty": -1.89}}, "dipole_e_Å": -0.31}, {"state": "the arriving gas", "is": "a molecule of TiF₄", "lengths_Å": {"Ti96–F98": 1.75}, "bonded_neighbours_Å": {"Ti96": "F98 1.75, F100 1.75, F97 1.75, F99 1.75", "F98": "Ti96 1.75"}, "bader_charges_e": {"Ti96": 2.42, "F98": -0.61}, "homo_lumo_gap_eV": {"r²SCAN+rVV10": 6.94, "HSE06-D3(BJ)": 8.61}}, {"state": "the adsorbed complex", "is": "a minimum off the path, the lowest that was found with the gas whole, which may lie at another site", "energy_eV": -0.98, "lengths_Å": {"Ti96–F98": 1.75, "Ti96–O91": 2.3, "Ti96–Si72": 3.55}, "stiff_vibrations_per_cm": [3821], "bonded_neighbours_Å": {"Si72": "O60 1.63, O70 1.63, O93 1.64, O91 1.66", "O91": "H92 0.96, Si72 1.66, Ti96 2.30", "Ti96": "F98 1.75, F99 1.76, F100 1.78, F97 1.78, O91 2.30", "F98": "Ti96 1.75"}, "bader_charges_e": {"Si72": 3.35, "O91": -1.43, "Ti96": 2.45, "F98": -0.61, "sum over the atoms from the gas": -0.07}, "gap_eV": {"r²SCAN+rVV10": 4.1, "HSE06-D3(BJ)": 5.57}, "dipole_e_Å": -0.46, "other_bonds_since_the_reactants": "O91–Ti96 formed"}, {"state": "the path's start", "is": "a minimum", "energy_eV": -0.44, "lengths_Å": {"F98–Si79": 2.68, "Ti96–O80": 2.4, "Ti96–F98": 1.8, "O80–Si79": 1.7}, "other_bonds_since_the_reactants": "O94–Ti96 formed"}, {"state": "saddle 1", "is": "a saddle", "energy_eV": -0.37, "lengths_Å": {"F98–Si79": 2.08, "Ti96–O80": 2.3, "Ti96–F98": 1.89, "O80–Si79": 1.74}, "angles_deg": {"Ti96–F98–Si79": 91, "O80–Si79–F98": 75, "F98–Ti96–O80": 67, "Si79–O80–Ti96": 88}, "imaginary_wavenumber_per_cm": 83, "stiff_vibrations_per_cm": [3803], "bonded_neighbours_Å": {"Si79": "O70 1.61, O68 1.66, O94 1.68, O80 1.74, F98 2.08", "O80": "Si75 1.68, Si79 1.74, Ti96 2.30", "Ti96": "F100 1.75, F99 1.75, F97 1.78, F98 1.89, O94 2.28, O80 2.30", "F98": "Ti96 1.89, Si79 2.08"}, "bader_charges_e": {"Si79": 3.34, "O80": -1.64, "Ti96": 2.45, "F98": -0.73, "sum over the atoms from the gas": -0.1}, "gap_eV": {"r²SCAN+rVV10": 4.23, "HSE06-D3(BJ)": 5.69}, "dipole_e_Å": -0.64, "other_bonds_since_the_reactants": "O94–Ti96 formed"}, {"state": "intermediate 1", "is": "a minimum", "energy_eV": -0.38, "lengths_Å": {"F98–Si79": 1.9, "Ti96–O80": 2.21, "Ti96–F98": 1.96, "O80–Si79": 1.78}, "other_bonds_since_the_reactants": "O94–Ti96 formed"}, {"state": "saddle 2", "is": "a saddle", "energy_eV": -0.34, "lengths_Å": {"F98–Si79": 1.74, "Ti96–O80": 2.04, "Ti96–F98": 2.1, "O80–Si79": 1.95}, "angles_deg": {"Ti96–F98–Si79": 93, "O80–Si79–F98": 75, "F98–Ti96–O80": 66, "Si79–O80–Ti96": 90}, "imaginary_wavenumber_per_cm": 67, "stiff_vibrations_per_cm": [3837], "bonded_neighbours_Å": {"Si79": "O70 1.63, O68 1.66, O94 1.67, O80 1.95, F98 1.74", "O80": "Si75 1.65, Si79 1.95, Ti96 2.04", "Ti96": "F99 1.75, F100 1.75, F97 1.76, F98 2.10, O80 2.04, O94 2.33", "F98": "Si79 1.74, Ti96 2.10"}, "bader_charges_e": {"Si79": 3.34, "O80": -1.57, "Ti96": 2.45, "F98": -0.82, "sum over the atoms from the gas": -0.17}, "gap_eV": {"r²SCAN+rVV10": 4.01, "HSE06-D3(BJ)": 5.47}, "dipole_e_Å": -0.57, "other_bonds_since_the_reactants": "O94–Ti96 formed"}, {"state": "the path's end", "is": "a minimum", "energy_eV": -2.06, "lengths_Å": {"F98–Si79": 1.58, "Ti96–O80": 1.8, "Ti96–F98": 3.31, "O80–Si79": 3.39}, "stiff_vibrations_per_cm": [3824], "bonded_neighbours_Å": {"Si79": "F98 1.58, O70 1.60, O68 1.61, O94 1.65", "O80": "Si75 1.61, Ti96 1.80", "Ti96": "F99 1.75, F97 1.77, F100 1.78, O80 1.80, O94 2.36", "F98": "Si79 1.58"}, "bader_charges_e": {"Si79": 3.36, "O80": -1.41, "Ti96": 2.42, "F98": -0.87, "sum over the atoms from the gas": -0.34}, "gap_eV": {"r²SCAN+rVV10": 4.6, "HSE06-D3(BJ)": 6.04}, "dipole_e_Å": -0.63, "other_bonds_since_the_reactants": "O94–Ti96 formed"}]}, "structures": {"about": "Positions in Å of the reacting groups and the atoms that hold them, with the vacuum along +z. The minima and saddles are r²SCAN+rVV10's. The slab is periodic in its plane, so two bonded atoms may be printed a cell apart.", "the path's start": "O68 11.77 6.09 13.38; O70 9.80 6.07 15.08; Si75 13.28 8.59 14.42; Si79 11.37 6.34 14.94; O80 12.15 7.78 15.39; O94 12.15 5.29 15.96; Ti96 12.77 6.92 17.55; F97 14.28 6.67 16.59; F98 10.96 6.92 17.52; F99 13.08 8.55 18.12; F100 13.08 5.85 18.90", "saddle 1": "O68 11.79 6.16 13.44; O70 9.84 5.93 15.02; Si75 13.32 8.60 14.41; Si79 11.40 6.33 15.05; O80 12.28 7.78 15.44; O94 12.38 5.23 15.85; Ti96 12.86 6.80 17.43; F97 14.48 6.79 16.69; F98 11.01 6.66 17.07; F99 12.87 8.35 18.25; F100 13.02 5.62 18.72", "saddle 2": "O68 11.83 6.23 13.53; O70 9.87 5.55 14.85; Si75 13.39 8.63 14.42; Si79 11.31 6.28 15.11; O80 12.42 7.84 15.50; O94 12.33 5.35 16.05; Ti96 12.59 7.21 17.43; F97 14.33 6.96 17.33; F98 10.68 6.93 16.61; F99 12.43 8.80 18.13; F100 12.08 6.17 18.75", "the path's end": "O68 11.60 5.97 13.16; O70 9.60 5.09 14.74; Si75 13.33 8.73 14.64; Si79 10.83 6.10 14.57; O80 12.75 8.42 16.12; O94 11.86 5.87 15.83; Ti96 12.05 7.52 17.51; F97 12.97 6.16 18.17; F98 10.32 7.59 14.69; F99 12.21 8.69 18.80; F100 10.28 7.28 17.51"}, "notes_on_the_results": {"doubts": ["The path's start lies 0.55 eV above the adsorbed complex. No path up to it was converged, so a higher saddle may lie there.", "In the adsorbed complex, from which the barrier counts, the gas is bonded to O91 and not to the reacting site. In r²SCAN+rVV10 0.55 eV of that value is its move from there to the path's start."]}, "run_times": ["search for a molecule's low forms with the learned potential OrbMol-v2 (5 atoms): 13 s on 8 vCPUs (Intel Xeon).", "search for the step's paths with the learned potential PET-MAD and D3(BJ) (100 atoms): 5,548 s on 16 vCPUs (AMD EPYC).", "r²SCAN+rVV10 relaxation, with the learned potential PET-MAD choosing the steps, 9 runs (95 to 100 atoms): 46 to 128 s each on 16 vCPUs (AMD EPYC, Intel Xeon).", "r²SCAN+rVV10 single point, with a search for lower electronic states, 14 runs (95 to 100 atoms): 55 to 934 s each on 16 vCPUs (AMD EPYC, AMD EPYC 9755, Intel Xeon).", "r²SCAN+rVV10 relaxation of a molecule in the DFT code, with the learned potential PET-MAD choosing the steps (5 atoms): 21 s on 8 vCPUs (AMD EPYC).", "r²SCAN+rVV10 single point of a molecule in the DFT code, with a search for lower electronic states (5 atoms): 24 s on 8 vCPUs (AMD EPYC).", "r²SCAN+rVV10 search for saddles and their ends in the DFT code, with the learned potential PET-MAD choosing the steps (100 atoms): 1,268 s on 16 vCPUs (AMD EPYC).", "search for the lowest product with the learned potential PET-MAD and D3(BJ) (100 atoms): 388 s on 16 vCPUs (Intel Xeon).", "rev-vdW-DF2 single point of a molecule in the DFT code, with a search for lower electronic states (5 atoms): 14 s on 8 vCPUs (AMD EPYC).", "RPBE single point of a molecule in the DFT code, with a search for lower electronic states (5 atoms): 9 s on 8 vCPUs (AMD EPYC).", "HSE06-D3(BJ) single point of a molecule in the DFT code, with a search for lower electronic states (5 atoms): 20 s on 8 vCPUs (AMD EPYC).", "ωB97M-V single point of a molecule in the DFT code, with a search for lower electronic states (5 atoms): 39 s on 8 vCPUs (AMD EPYC).", "rev-vdW-DF2 single point, with a search for lower electronic states (95 atoms): 84 s on 16 vCPUs (Intel Xeon).", "RPBE single point, with a search for lower electronic states (95 atoms): 27 s on 16 vCPUs (Intel Xeon).", "HSE06-D3(BJ) single point, with a search for lower electronic states (95 atoms): 12 s on one H100.", "ωB97M-V single point, with a search for lower electronic states (95 atoms): 22 s on one H100.", "rev-vdW-DF2 single points on 4 structures in the DFT code, with a search for lower electronic states (100 atoms): 236 s on 16 vCPUs (Intel Xeon).", "RPBE single points on 4 structures in the DFT code, with a search for lower electronic states (100 atoms): 113 s on 16 vCPUs (Intel Xeon).", "HSE06-D3(BJ) single points on 4 structures in the DFT code, with a search for lower electronic states (100 atoms): 47 s on one H100.", "ωB97M-V single points on 4 structures in the DFT code, with a search for lower electronic states (100 atoms): 108 s on one H100.", "r²SCAN+rVV10 force constants by finite differences in the DFT code, 5 runs (95 to 100 atoms): 608 to 1,498 s each on 16 vCPUs (AMD EPYC, Intel Xeon).", "r²SCAN+rVV10 force constants by finite differences in the DFT code (5 atoms): 76 s on 8 vCPUs (AMD EPYC)."]}